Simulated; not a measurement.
{"formula": "Ga2P3O9F3", "space_group": "P6_3/m", "property": "spin–orbit splittings at the band edges", "method": {"name": "r²SCAN with spin–orbit coupling", "program": "dft", "known_error": "In our tests on 11 semiconductors with no atom heavier than tellurium, r²SCAN's split-off energies were typically 5% under the measured ones (in Carrier and Wei, arXiv:cond-mat/0403409), while its gaps are usually too narrow, and its spin splittings have had only one test against measurement (Sakano et al., arXiv:1205.3005)."}, "notes": ["The bands, and so the gap, were made self-consistent with spin–orbit coupling, with no atom moved.", "The crystal has an inversion, which with time reversal keeps every level twofold, so no band's spins are split.", "The remaining notes are on the crystal's structure and ground state.", "The gap in r²SCAN is typically 20 to 30% too narrow, by our tests."], "structure": {"cell": {"a": 8.246, "c": 7.247}, "sites": [["Ga", "4f", "1/3", "2/3", 0.0495], ["P", "6h", 0.3742, 0.0435, 0.25], ["O", "6h", 0.1381, 0.5226, 0.25], ["O", "12i", 0.1533, 0.7039, 0.5744], ["F", "6h", 0.0253, 0.1893, 0.25]], "relaxed_in": "r²SCAN", "starting_structure": "a guess, made by putting other elements into another crystal's structure, and relaxing or resizing it with learned potentials"}, "values": {"r²SCAN_gap_without_the_coupling_eV": 5.93, "r²SCAN_gap_with_the_coupling_eV": 5.93, "valence_top_at": "K", "conduction_bottom_at": "Γ", "valence_spin_splitting_meV": 0, "valence_spin_splitting_coefficient_α_eV_Å": 0, "conduction_spin_splitting_meV": 0, "conduction_spin_splitting_coefficient_α_eV_Å": 0}, "ground_state": {"method": "r²SCAN", "program": "dft", "energy_above_hull_meV_per_atom": 0, "magnetic_order": "none"}, "notes_on_the_results": {"notes": ["Without the coupling, neither edge is a threefold level that lies clear of the other bands, so no split-off energy is given."]}, "run_times": {"this_property": ["r²SCAN+SOC single point with band energies (34 atoms, 36 k-points, with a search for the band edges over many further k-points): 22 s on 16 vCPUs (AMD EPYC)."]}}